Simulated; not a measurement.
{"formula": "Sc2WO6", "space_group": "P321", "property": "spin–orbit splittings at the band edges", "method": {"name": "r²SCAN with spin–orbit coupling", "program": "dft", "known_error": "In our tests on 11 semiconductors with no atom heavier than tellurium, r²SCAN's split-off energies were typically 5% under the measured ones (in Carrier and Wei, arXiv:cond-mat/0403409), while its gaps are usually too narrow, and its spin splittings have had only one test against measurement (Sakano et al., arXiv:1205.3005)."}, "notes": ["The bands, and so the gap, were made self-consistent with spin–orbit coupling, with no atom moved.", "Coordinates of k are in the reciprocal axes of the conventional cell.", "The remaining notes are on the crystal's structure and ground state.", "In a wide-gap oxide of Ti, V, Nb, Ta, Mo or W, the gap in r²SCAN is typically 0 to 15% below the measured edge of absorption, by our tests."], "values": {"r²SCAN_gap_without_the_coupling_eV": 3.49, "r²SCAN_gap_with_the_coupling_eV": 3.43, "valence_top_at": "near k = (0, 0, 0.48)", "conduction_bottom_at": "near k = (0.08, 0, 0)", "valence_spin_splitting_meV": 10, "valence_spin_splitting_coefficient_α_eV_Å": 0.18, "conduction_spin_splitting_meV": 33, "conduction_spin_splitting_coefficient_α_eV_Å": 0.24}, "structure": {"cell": {"a": 8.737, "c": 4.773}, "sites": [["Sc", "3e", 0.3665, 0, 0], ["Sc", "3f", 0.7027, 0, 0.5], ["W", "1a", 0, 0, 0], ["W", "2d", "1/3", "2/3", 0.4995], ["O", "6g", 0.0891, 0.2094, 0.2226], ["O", "6g", 0.1245, 0.5805, 0.2746], ["O", "6g", 0.2229, 0.4568, 0.7248]], "relaxed_in": "r²SCAN", "starting_structure": "a guess, made by putting other elements into another crystal's structure, and relaxing or resizing it with learned potentials"}, "ground_state": {"method": "r²SCAN", "program": "dft", "energy_above_hull_meV_per_atom": 0, "magnetic_order": "none"}, "notes_on_the_results": {"notes": ["Without the coupling, neither edge is a threefold level that lies clear of the other bands, so no split-off energy is given.", "Spins at the valence edge: the band's two branches lie 10 meV apart. The edge lies 0.027 Å⁻¹ from A, where time reversal makes them meet, and 3.0 meV higher than the band there. Near A they part by 2αk, with a linear coefficient α of 0.18 eV Å along [0 0 1] and next to nothing across it. The spins keep mostly to one axis, along [0 0 1]. Their component along it makes up 100% of their squared length, with each direction of k weighted by its splitting squared. Rashba's pattern makes up 0% of the spins' squared length, with the same weights.", "Spins at the conduction edge: the band's two branches lie 33 meV apart. The edge lies 0.069 Å⁻¹ from Γ, where time reversal makes them meet, and 8.0 meV lower than the band there. Near Γ they part by 2αk, with a linear coefficient α of 0.24 eV Å across [0 0 1] and 0.09 along it. The spins point towards the point or away from it, in a radial pattern, one way where k lies along [0 0 1] and the other way where it lies across that. Their component along any one axis makes up at most 47% of their squared length, with each direction of k weighted by its splitting squared. Rashba's pattern makes up 0% of the spins' squared length, with the same weights."]}, "run_times": {"this_property": ["r²SCAN+SOC single point with band energies (27 atoms, 36 k-points, with a search for the band edges over many further k-points): 79 s on 16 vCPUs (AMD EPYC)."]}}